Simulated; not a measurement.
{"case": "Se in place of Si at the interface of NiSi₂(110) on Si(110)", "method": "The results below are calculated by density functional theory, and not measured. Each follows the name of its functional. The learned potential PET-MAD relaxed 229 starting structures. From its lowest and displacements of the best, r²SCAN in our DFT code (PAW, 500 eV, Gaussian smearing of 0.1 eV) relaxed 22 to 0.02 eV/Å on a shifted 3×3 k-mesh, and gave the listed sites' values on 6×5. The slab has a dipole correction. Its two ends are held, at the distance that PET-MAD's relaxation or else the clean cell gave, unless r²SCAN's stress across it was over 0.3 GPa and so reset that. HSE06, also in our DFT code, ran on the whole cell at r²SCAN's structures. Its value is its difference from r²SCAN on 4×3, added to r²SCAN's. Taking that on 3×3 instead moves the energies and shifts that are given by up to 0.02 eV. For 4 of HSE06's sites our DFT code warned that a state with a gap or unpaired electrons might lie lower, which wasn't pursued. Band edges are the bulk crystal's in the same functional, placed in the cell by the potential at its atoms. For the lower density, only each region's lowest site, and any undistorted rival of a distorted one, were relaxed again by r²SCAN in a wider cell, with spin where they had it and values on 3×3. The meshes leave a change of under about 0.03 eV between the densities unresolved. A site has spin only where a moment is given. Nothing has spin–orbit coupling.", "check_against_measurements": "This method failed its check against measurements: r²SCAN missed 14 segregation and partition energies at silicides and germanides by 0.46 eV (root mean square), against 0.28 eV for guessing zero, though nearly all of those rest on one study each and about half weren't at equilibrium. Its shifts at the lowest site missed 22 measured changes in the effective barrier, mostly at unknown densities of dopant, by 0.26 eV, against 0.29 eV for guessing no change, and had the right sign for only 11 of the 15 that were 0.1 eV or more. No measurement tested the segregation energy from the semiconductor's interior, which site is lowest, the barriers themselves, or any value in HSE06 or at the lower density.", "numerical_checks": "In 24 cases at contacts, r²SCAN single points in VASP came within 0.08 eV of our DFT code's for one segregation energy each and any shift, and a finer k-mesh moved those by up to 0.04 eV. A longer search found no lower site for that energy but for a form of Se in Si that only a dense sheet can take. A slab thinner by a fifth moved four dopants' energies at one contact by up to 0.07 eV from the semiconductor's interior and 0.13 eV from the metal's.", "limits": "This is one ordered interface at 0 K, with one dopant atom in each cell. It has no steps, dislocations, vacancies, clusters or second phases, which can dominate a real sample, and nothing tests whether so much of the dopant would dissolve.", "interface": "Calculated figures here are r²SCAN's, unless another method is named. NiSi₂ (fluorite type, space group Fm-3m, with a = 5.39 Å before straining) is laid with its (110) face on Si(110), and its [0 0 1] direction along the semiconductor's [0 0 1]. The semiconductor has r²SCAN's own lattice, and the contact is strained to fit it, by +1.1% both along that direction and across it. That leaves it under a mean tension of 2.0 GPa, which a relaxed film lacks. That stress lowers a dopant's energy inside the contact by about 0.06 eV for each 5 Å³ that it adds, and does the opposite for one that shrinks the crystal. The Si ends in a plane of 6 Si. The next plane has 6 Si and 3 Ni, and the one over it 6 Si and 3 Ni. The bonds from the semiconductor to the contact, up to 1.2 times the sum of the covalent radii, are 6 Si–Si of 2.37 to 2.61 Å and 3 Si–Ni of 2.37 Å. The slab has 29 Å of the semiconductor under 15 Å of the contact. The contact's far face is held on the strained crystal's sites, and is bare. Hydrogen closes every bond of the semiconductor's far face. The learned potential PET-MAD searched over where each crystal ends and how the two lie, with single atoms of Ni and Si added or removed, and r²SCAN relaxed 10 of its lowest structures. The lowest of those was taken. Short anneals with that potential then found no lower arrangement of the same atoms. The search may have missed a lower structure, and kept only abrupt ones, so any mixing or further reaction of the two crystals is left out. The structure wasn't compared with a measured one.", "definitions": "The segregation energy is that of the cell with Se on the lowest site found at the interface, less that with it on the lowest found in one side's interior, both in place of Si. It is negative where the dopant prefers the interface, which reaches from about 5.1 Å under the boundary to 3.8 Å over it. The boundary is the height at which Si, below, meets NiSi₂. The energies in sites count from that lowest site at the interface. Every cell is neutral and has one dopant, so in an interior too the dopants form a sheet. Its carriers can pass to the other side, 1 to 2 nm away, so that reference isn't a bulk crystal's at a set Fermi level. The shift is the doped cell's barrier for electrons less the clean cell's, from the electrostatic potential at the deep atoms of each side, so that it includes any band bending in the first 1 to 2 nm. The barrier for holes changes by as much the other way. A barrier lies between the Fermi level and a band edge of bulk Si, and is negative where the Fermi level is in that band. Se was also tried in place of Ni or as an interstitial, with DFT only where the potential put that near the lowest. Sites that replace different atoms are compared at the chemical potentials that the crystals Si and NiSi₂ set.", "warnings": ["Some of these results are doubtful; see the notes after them."], "dopant_density_in_1e14_per_cm2": 1.59, "segregation_energy_eV": {"from the interior of Si": {"r2SCAN": -1.18, "HSE06": -1.37}, "from the interior of NiSi₂": {"r2SCAN": -1.22, "HSE06": -1.17}}, "electron_barrier_shift_eV": {"r2SCAN": -0.11, "HSE06": -0.13}, "lowest_site_at_the_interface": {"relaxed_in": "r2SCAN", "place": "the first atomic layer of Si", "sort": "in place of Si", "height_over_the_boundary_A": -1.3, "neighbours": "3 Si at 2.36 to 2.58 Å and 1 Ni at 2.59 Å", "replaces_atom": 90}, "partition_energy_eV": {"inside NiSi₂ less inside Si": {"r2SCAN": 0.05, "HSE06": -0.21}}, "barriers_eV": {"r2SCAN": {"clean": {"for electrons": 0.33, "for holes": 0.45}, "doped": {"for electrons": 0.22, "for holes": 0.56}}, "HSE06": {"clean": {"for electrons": 0.46, "for holes": 0.69}, "doped": {"for electrons": 0.33, "for holes": 0.82}}}, "at_a_lower_density_in_r2SCAN": {"dopant_density_in_1e14_per_cm2": 0.8, "segregation_energy_eV": {"from the interior of Si": -1.11, "from the interior of NiSi₂": -1.19}, "electron_barrier_shift_eV": -0.06, "neighbours_at_the_interface": "3 Si at 2.37 to 2.57 Å and 1 Ni at 2.62 Å"}, "sites": [{"relaxed_in": "r2SCAN", "place": "the interior of Si", "sort": "in place of Si", "height_over_the_boundary_A": -16.4, "neighbours": "4 Si at 2.53 to 2.55 Å", "replaces_atom": 45, "counts_as_the_interface": false, "energy_eV": {"r2SCAN": 1.18, "HSE06": 1.37}, "raises_the_upper_ends_levels_against_the_lowers_by_eV": {"r2SCAN": 0.37}}, {"relaxed_in": "r2SCAN", "place": "the fifth atomic layer of Si", "sort": "in place of Si", "height_over_the_boundary_A": -8.7, "neighbours": "4 Si at 2.54 to 2.55 Å", "replaces_atom": 53, "counts_as_the_interface": false, "energy_eV": {"r2SCAN": 1.12}, "raises_the_upper_ends_levels_against_the_lowers_by_eV": {"r2SCAN": 0.31}}, {"relaxed_in": "r2SCAN", "place": "the third atomic layer of Si", "sort": "in place of Si", "height_over_the_boundary_A": -4.9, "neighbours": "4 Si at 2.51 to 2.55 Å", "replaces_atom": 85, "counts_as_the_interface": true, "energy_eV": {"r2SCAN": 0.96, "HSE06": 1.1}, "electron_barrier_shift_eV": {"r2SCAN": -0.29, "HSE06": -0.4}}, {"relaxed_in": "r2SCAN", "place": "the second atomic layer of Si", "sort": "in place of Si", "height_over_the_boundary_A": -3.1, "neighbours": "4 Si at 2.42 to 2.86 Å", "replaces_atom": 88, "counts_as_the_interface": true, "energy_eV": {"r2SCAN": 0.22}, "electron_barrier_shift_eV": {"r2SCAN": -0.3}}, {"relaxed_in": "r2SCAN", "place": "the first atomic layer of Si", "sort": "in place of Si", "height_over_the_boundary_A": -1.5, "neighbours": "4 Si at 2.33 to 2.75 Å", "replaces_atom": 89, "moved_off_that_site_A": 0.4, "counts_as_the_interface": true, "energy_eV": {"r2SCAN": 0.36}, "electron_barrier_shift_eV": {"r2SCAN": -0.07}}, {"relaxed_in": "r2SCAN", "place": "the first atomic layer of Si", "sort": "in place of Si", "height_over_the_boundary_A": -1.3, "neighbours": "3 Si at 2.36 to 2.58 Å and 1 Ni at 2.59 Å", "replaces_atom": 90, "counts_as_the_interface": true, "energy_eV": {"r2SCAN": 0.0, "HSE06": 0.0}, "electron_barrier_shift_eV": {"r2SCAN": -0.11, "HSE06": -0.13}}, {"relaxed_in": "r2SCAN", "place": "the first atomic layer of NiSi₂", "sort": "in place of Si", "height_over_the_boundary_A": 0.6, "neighbours": "1 Si at 2.39 Å and 3 Ni at 2.48 to 2.61 Å", "replaces_atom": 91, "counts_as_the_interface": true, "energy_eV": {"r2SCAN": 0.21}, "electron_barrier_shift_eV": {"r2SCAN": -0.02}}, {"relaxed_in": "r2SCAN", "place": "the interior of NiSi₂", "sort": "in place of Si", "height_over_the_boundary_A": 8.5, "neighbours": "4 Ni at 2.40 to 2.43 Å", "replaces_atom": 135, "counts_as_the_interface": false, "energy_eV": {"r2SCAN": 1.22, "HSE06": 1.17}}], "change_in_an_electrons_potential_energy": {"about": "In r²SCAN, with the dopant on that lowest site: the median over the other atoms in slices of 4 Å, against the deep atoms of Si.", "height_over_the_boundary_A": [-29, -25, -21, -17, -14, -10, -6, -2, 2, 6, 9, 13, 16], "eV": [0.0, 0.0, 0.0, 0.0, 0.0, -0.01, -0.01, -0.01, 0.11, 0.11, 0.11, 0.11, 0.11]}, "structures": {"about": "Cartesian positions in Å, both relaxed in r²SCAN. The doped one has the lowest site at the interface, and began from PET-MAD's relaxed structure. Atoms count from 1.", "cell": [[3.8496, 5.4442, 0.0], [-7.6993, 5.4442, 0.0], [0.0, 0.0, 60.1069]], "boundary_z": 37.58, "held_atoms": [1, 2, 3, 4, 13, 14, 15, 16, 25, 26, 27, 28, 37, 38, 39, 40, 41, 42, 142, 143, 144, 145, 146, 147, 160, 161, 162, 163, 164, 165, 178, 179, 180, 181, 182, 183], "clean": ["Si -1.930 8.170 7.656", "Si -3.856 4.066 7.655", "Si -3.855 5.438 9.564", "Si -1.930 6.798 9.565", "Si -1.926 8.160 11.488", "Si -3.850 4.078 11.488", "Si -3.847 5.438 13.412", "Si -1.922 6.801 13.412", "Si -1.918 8.161 15.338", "Si -3.843 4.079 15.338", "Si -3.839 5.440 17.263", "Si -1.914 6.802 17.264", "Si 1.919 2.726 7.656", "Si -3.855 9.510 7.656", "Si 3.844 5.438 9.565", "Si -5.780 6.798 9.564", "Si 1.924 2.716 11.488", "Si -3.850 9.522 11.488", "Si 3.852 5.438 13.412", "Si -5.771 6.801 13.412", "Si 1.932 2.717 15.338", "Si -3.843 9.523 15.338", "Si 3.860 5.440 17.263", "Si -5.764 6.802 17.264", "Si -1.930 2.726 7.655", "Si -0.006 4.066 7.656", "Si -0.006 5.438 9.565", "Si 1.919 6.797 9.564", "Si -1.926 2.715 11.487", "Si -0.001 4.077 11.488", "Si 0.003 5.438 13.412", "Si 1.928 6.801 13.412", "Si -1.918 2.717 15.337", "Si 0.007 4.079 15.338", "Si 0.011 5.440 17.263", "Si 1.936 6.802 17.263", "H -1.930 7.302 6.440", "H -3.857 4.933 6.439", "H -5.780 7.303 6.439", "H -3.855 10.377 6.439", "H -1.929 1.858 6.439", "H -0.006 4.934 6.439", "Si -1.910 8.162 19.189", "Si -3.835 4.080 19.189", "Si -3.831 5.441 21.114", "Si -1.906 6.803 21.115", "Si -1.902 8.164 23.040", "Si -3.827 4.082 23.039", "Si -3.823 5.442 24.963", "Si -1.898 6.805 24.966", "Si -1.895 8.165 26.892", "Si -3.819 4.083 26.888", "Si -3.815 5.444 28.812", "Si -1.890 6.806 28.819", "Si -1.886 8.167 30.746", "Si -3.811 4.084 30.735", "Si 1.939 2.718 19.189", "Si -3.835 9.525 19.189", "Si 3.868 5.441 21.114", "Si -5.756 6.803 21.115", "Si 1.947 2.720 23.040", "Si -3.827 9.526 23.039", "Si 3.876 5.442 24.964", "Si -5.748 6.805 24.966", "Si 1.955 2.721 26.892", "Si -3.819 9.527 26.888", "Si 3.884 5.444 28.812", "Si -5.740 6.806 28.819", "Si 1.963 2.723 30.746", "Si -3.811 9.528 30.735", "Si -1.910 2.718 19.189", "Si 0.015 4.080 19.189", "Si 0.019 5.441 21.114", "Si 1.944 6.803 21.115", "Si -1.902 2.720 23.040", "Si 0.023 4.082 23.039", "Si 0.026 5.442 24.964", "Si 1.951 6.805 24.966", "Si -1.895 2.721 26.892", "Si 0.030 4.083 26.888", "Si 0.034 5.444 28.812", "Si 1.959 6.806 28.819", "Si -1.886 2.723 30.746", "Si 0.039 4.084 30.735", "Si -3.807 5.452 32.651", "Si -1.882 6.806 32.673", "Si -1.878 8.170 34.596", "Si -3.802 4.075 34.555", "Si -3.806 5.462 36.470", "Si -1.880 6.888 36.571", "Si -3.816 4.119 38.434", "Ni -1.894 8.180 38.553", "Si -3.820 6.965 38.587", "Ni -3.821 5.501 40.384", "Si -5.748 4.171 40.319", "Si -5.744 6.857 40.415", "Ni -1.900 8.260 42.276", "Si -3.824 6.905 42.245", "Si -3.822 9.593 42.256", "Si 3.893 5.452 32.651", "Si -5.732 6.806 32.673", "Si 1.972 2.726 34.596", "Si -3.802 9.519 34.555", "Si 0.044 0.018 36.470", "Si -5.730 6.888 36.571", "Si -3.816 9.563 38.434", "Ni 1.956 2.736 38.553", "Si 0.030 1.521 38.587", "Ni 0.028 0.057 40.383", "Si 1.951 4.171 40.319", "Si -1.894 1.413 40.415", "Ni 1.950 2.816 42.276", "Si 0.026 1.461 42.245", "Si 0.027 4.149 42.256", "Si 0.043 5.452 32.651", "Si 1.968 6.806 32.673", "Si -1.878 2.726 34.596", "Si 0.047 4.075 34.555", "Si 0.044 5.462 36.470", "Si -1.880 1.443 36.571", "Si 0.034 4.119 38.434", "Ni -1.894 2.736 38.553", "Si 0.030 6.965 38.587", "Ni 0.028 5.501 40.384", "Si -1.898 4.171 40.319", "Si -1.894 6.857 40.415", "Ni -1.900 2.816 42.276", "Si 0.026 6.905 42.245", "Si -3.822 4.149 42.256", "Ni 0.026 5.546 44.134", "Si -1.899 4.193 44.146", "Si -1.896 6.887 44.160", "Ni -1.894 2.823 46.050", "Si 0.030 6.910 46.032", "Si -3.815 4.171 46.030", "Ni 0.039 5.539 47.912", "Si -1.888 4.186 47.941", "Si -1.884 6.889 47.935", "Ni -1.880 2.807 49.835", "Si 0.043 6.892 49.826", "Si -3.804 4.172 49.820", "Ni 0.048 5.527 51.719", "Si -1.877 4.179 51.719", "Si -1.877 6.875 51.719", "Ni -1.876 2.805 53.607", "Si 0.049 6.901 53.607", "Si -3.801 4.153 53.607", "Ni 0.026 0.102 44.134", "Si 1.950 4.193 44.146", "Si -1.896 1.443 44.160", "Ni 1.956 2.823 46.050", "Si 0.030 1.466 46.032", "Si 0.034 4.171 46.030", "Ni 0.039 0.095 47.912", "Si 1.962 4.186 47.941", "Si -1.884 1.445 47.935", "Ni 1.969 2.807 49.835", "Si 0.043 1.447 49.826", "Si 0.045 4.173 49.820", "Ni 0.048 0.083 51.719", "Si 1.972 4.179 51.719", "Si -1.877 1.431 51.719", "Ni 1.974 2.805 53.607", "Si 0.049 1.457 53.607", "Si 0.049 4.153 53.607", "Ni -3.823 5.546 44.134", "Si -5.749 4.193 44.146", "Si -5.745 6.887 44.160", "Ni -1.894 8.267 46.050", "Si -3.820 6.910 46.032", "Si -3.815 9.616 46.030", "Ni -3.811 5.539 47.912", "Si -5.737 4.186 47.941", "Si -5.733 6.889 47.935", "Ni -1.880 8.252 49.835", "Si -3.806 6.892 49.826", "Si -3.804 9.617 49.820", "Ni -3.802 5.527 51.719", "Si -5.727 4.179 51.719", "Si -5.727 6.875 51.719", "Ni -1.876 8.249 53.607", "Si -3.801 6.901 53.607", "Si -3.801 9.598 53.607"], "doped": ["Si -1.930 8.170 7.583", "Si -3.856 4.066 7.582", "Si -3.855 5.438 9.491", "Si -1.930 6.798 9.491", "Si -1.928 8.169 11.411", "Si -3.852 4.086 11.417", "Si -3.850 5.458 13.336", "Si -1.925 6.820 13.339", "Si -1.923 8.190 15.260", "Si -3.848 4.108 15.265", "Si -3.846 5.479 17.186", "Si -1.921 6.840 17.188", "Si 1.919 2.726 7.582", "Si -3.855 9.510 7.583", "Si 3.844 5.438 9.491", "Si -5.780 6.798 9.491", "Si 1.922 2.725 11.411", "Si -3.853 9.530 11.417", "Si 3.849 5.458 13.337", "Si -5.775 6.820 13.340", "Si 1.926 2.746 15.262", "Si -3.848 9.552 15.265", "Si 3.853 5.479 17.187", "Si -5.771 6.840 17.191", "Si -1.930 2.726 7.582", "Si -0.006 4.066 7.582", "Si -0.006 5.438 9.491", "Si 1.919 6.797 9.491", "Si -1.928 2.725 11.411", "Si -0.003 4.086 11.417", "Si -0.001 5.458 13.337", "Si 1.924 6.820 13.340", "Si -1.924 2.746 15.262", "Si 0.002 4.108 15.266", "Si 0.004 5.478 17.188", "Si 1.929 6.840 17.191", "H -1.930 7.302 6.366", "H -3.857 4.933 6.365", "H -5.780 7.303 6.366", "H -3.855 10.377 6.366", "H -1.929 1.858 6.366", "H -0.006 4.934 6.366", "Si -1.919 8.211 19.109", "Si -3.844 4.128 19.115", "Si -3.841 5.499 21.037", "Si -1.916 6.861 21.036", "Si -1.914 8.232 22.955", "Si -3.839 4.149 22.966", "Si -3.836 5.520 24.887", "Si -1.911 6.881 24.880", "Si -1.909 8.254 26.795", "Si -3.834 4.171 26.817", "Si -3.831 5.544 28.739", "Si -1.904 6.901 28.714", "Si -1.902 8.284 30.617", "Si -3.827 4.198 30.672", "Si 1.931 2.766 19.113", "Si -3.844 9.572 19.116", "Si 3.857 5.499 21.038", "Si -5.766 6.860 21.042", "Si 1.935 2.786 22.965", "Si -3.840 9.593 22.966", "Si 3.861 5.519 24.889", "Si -5.762 6.880 24.895", "Si 1.938 2.805 26.820", "Si -3.837 9.612 26.816", "Si 3.862 5.539 28.739", "Si -5.760 6.898 28.751", "Si 1.942 2.817 30.680", "Si -3.838 9.630 30.664", "Si -1.919 2.767 19.114", "Si 0.006 4.128 19.117", "Si 0.008 5.499 21.040", "Si 1.933 6.861 21.043", "Si -1.915 2.787 22.967", "Si 0.011 4.149 22.970", "Si 0.013 5.519 24.893", "Si 1.937 6.882 24.897", "Si -1.911 2.808 26.822", "Si 0.016 4.169 26.825", "Si 0.020 5.538 28.750", "Si 1.941 6.905 28.756", "Si -1.907 2.832 30.683", "Si 0.024 4.187 30.685", "Si -3.821 5.572 32.597", "Si -1.887 6.908 32.510", "Si -1.882 8.383 34.309", "Si -3.782 4.234 34.539", "Si -3.979 5.504 36.550", "Se -1.907 7.010 36.231", "Si -3.813 4.074 38.438", "Ni -1.912 8.190 38.535", "Si -3.846 6.911 38.614", "Ni -3.830 5.438 40.410", "Si -5.761 4.137 40.308", "Si -5.732 6.828 40.398", "Ni -1.908 8.213 42.251", "Si -3.824 6.855 42.255", "Si -3.817 9.562 42.241", "Si 3.857 5.563 32.580", "Si -5.762 6.912 32.616", "Si 1.916 2.820 34.553", "Si -3.859 9.622 34.478", "Si 0.039 0.068 36.425", "Si -5.812 6.983 36.537", "Si -3.830 9.563 38.401", "Ni 1.945 2.735 38.550", "Si 0.033 1.511 38.593", "Ni 0.030 0.046 40.372", "Si 1.957 4.147 40.332", "Si -1.896 1.400 40.404", "Ni 1.963 2.777 42.269", "Si 0.031 1.435 42.244", "Si 0.035 4.113 42.265", "Si 0.033 5.557 32.611", "Si 1.945 6.934 32.620", "Si -1.886 2.831 34.571", "Si 0.013 4.223 34.563", "Si 0.177 5.518 36.564", "Si -1.820 1.538 36.544", "Si 0.036 4.099 38.461", "Ni -1.871 2.741 38.553", "Si 0.045 6.932 38.614", "Ni 0.041 5.475 40.417", "Si -1.884 4.145 40.342", "Si -1.902 6.812 40.375", "Ni -1.895 2.778 42.286", "Si 0.028 6.876 42.262", "Si -3.826 4.101 42.270", "Ni 0.029 5.510 44.147", "Si -1.897 4.161 44.152", "Si -1.897 6.850 44.152", "Ni -1.889 2.792 46.050", "Si 0.033 6.885 46.033", "Si -3.810 4.139 46.038", "Ni 0.041 5.521 47.914", "Si -1.887 4.168 47.937", "Si -1.883 6.871 47.937", "Ni -1.878 2.800 49.833", "Si 0.044 6.883 49.824", "Si -3.803 4.164 49.825", "Ni 0.048 5.527 51.719", "Si -1.877 4.179 51.719", "Si -1.877 6.875 51.719", "Ni -1.876 2.805 53.607", "Si 0.049 6.901 53.607", "Si -3.801 4.153 53.607", "Ni 0.033 0.067 44.126", "Si 1.955 4.160 44.142", "Si -1.894 1.405 44.162", "Ni 1.960 2.798 46.045", "Si 0.033 1.438 46.027", "Si 0.037 4.143 46.037", "Ni 0.041 0.074 47.908", "Si 1.963 4.168 47.936", "Si -1.881 1.424 47.938", "Ni 1.969 2.800 49.832", "Si 0.045 1.437 49.821", "Si 0.047 4.164 49.825", "Ni 0.048 0.083 51.719", "Si 1.972 4.179 51.719", "Si -1.877 1.431 51.719", "Ni 1.974 2.805 53.607", "Si 0.049 1.457 53.607", "Si 0.049 4.153 53.607", "Ni -3.823 5.502 44.150", "Si -5.748 4.154 44.133", "Si -5.736 6.852 44.156", "Ni -1.891 8.238 46.039", "Si -3.819 6.883 46.033", "Si -3.811 9.588 46.026", "Ni -3.810 5.518 47.914", "Si -5.737 4.166 47.934", "Si -5.730 6.870 47.936", "Ni -1.880 8.244 49.834", "Si -3.806 6.882 49.824", "Si -3.803 9.608 49.823", "Ni -3.802 5.527 51.719", "Si -5.727 4.179 51.719", "Si -5.727 6.875 51.719", "Ni -1.876 8.249 53.607", "Si -3.801 6.901 53.607", "Si -3.801 9.598 53.607"]}, "notes_on_the_results": {"warnings": ["On some of the other sites r²SCAN's Fermi level reaches a band edge, which limits their shifts."]}, "run_times": ["r²SCAN relaxation in our DFT code, 24 runs (183 atoms): 166 to 617 s each on 16 vCPUs (AMD EPYC).", "search of the dopant's sites with the learned potential PET-MAD (183 atoms): 908 s on 16 vCPUs (AMD EPYC).", "r²SCAN single point in our DFT code, 23 runs (183 atoms): 164 to 576 s each on 16 vCPUs (AMD EPYC).", "HSE06 single point in our DFT code, 10 runs (183 atoms): 333 to 535 s each on 32 vCPUs (AMD EPYC).", "r²SCAN relaxation in our DFT code, 5 runs (366 atoms): 145 to 419 s each on 32 vCPUs (AMD EPYC).", "r²SCAN single point in our DFT code, 4 runs (366 atoms): 187 to 522 s each on 32 vCPUs (AMD EPYC).", "r²SCAN band edges of a bulk crystal in our DFT code, 2 runs (2 atoms): 5 s each on 16 vCPUs (AMD EPYC).", "HSE06 band edges of a bulk crystal in our DFT code (2 atoms): 7 s on 16 vCPUs (AMD EPYC)."]}